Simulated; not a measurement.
{"formula": "YPS4", "space_group": "C2/m", "property": "band gap", "method": {"name": "HSE06, without phonons or spin–orbit coupling, but for the values that name the coupling", "program": "dft", "known_error": "In our tests on 150 semiconductors to which it gave 1 to 4 eV, HSE06 missed the measured gap by 0.3 eV on average, and was up to about 1 eV too narrow in ionic ones."}, "notes": ["HSE06's band edges were sought on its k-mesh, at points where the ground state's bands lie at or near their edges, and where its own levels pointed to a narrower gap. So a place that symmetry doesn't fix is usually taken from those bands, and is only rough.", "Coordinates of k are in the reciprocal axes of the conventional cell."], "caution": "The crystal's structure or ground state is in some doubt; see the notes after the results.", "structure": {"cell": {"a": 11.349, "b": 8.407, "c": 6.253, "beta": 93.81}, "sites": [["Y", "4g", 0, 0.2449, 0], ["P", "4i", 0.1985, 0, 0.8123], ["S", "4i", 0.1537, 0, 0.1283], ["S", "4i", 0.3833, 0, 0.7935], ["S", "8j", 0.1357, 0.2001, 0.6688]], "relaxed_in": "r²SCAN+rVV10", "starting_structure": "a calculated one from the Open Quantum Materials Database"}, "values": {"band_gap_eV": 2.62, "gap_type": "indirect", "valence_top_at": "near k = (0.2, 0, −0.29)", "conduction_bottom_at": "zone-boundary point k = (0, 0, 0.5)", "least_direct_gap_eV": 2.68, "least_direct_gap_at": "near k = (0.11, 0, −0.3)", "band_gap_with_spin_orbit_eV": 2.61}, "ground_state": {"method": "r²SCAN+rVV10", "program": "dft", "energy_above_hull_meV_per_atom": 85, "band_gap_eV": 1.93, "magnetic_order": "none"}, "notes_on_the_results": {"notes": ["At their nearest, the two edges' k-points lie 0.24 Å⁻¹ apart.", "The gap with spin–orbit coupling is HSE06's, less the 0.01 eV that the coupling takes from the gap in r²SCAN on this structure.", "The remaining notes are on the crystal's structure and ground state.", "The crystal lies 85 meV per atom above another structure of this formula, a measured one (COD 1536859) in space group I4_1/acd."]}, "run_times": {"this_property": ["HSE06 single point with band energies (12 atoms, 36 k-points, bands at 6 k-points): 13 s on 16 vCPUs (AMD EPYC).", "r²SCAN single point, 2 runs (12 atoms): 6 s (30 k-points) and 11 s (144 k-points) on 4 vCPUs (AMD EPYC).", "r²SCAN single point with band energies (12 atoms, 30 k-points, bands at 77 k-points): 9 s on 16 vCPUs (AMD EPYC).", "r²SCAN single point with band energies, 2 runs (12 atoms, 30 k-points): 12 s (bands at 50 k-points) and 13 s (bands at 45 k-points) on 4 vCPUs (AMD EPYC).", "r²SCAN+SOC single point with band energies (12 atoms, 30 k-points, with a search for the band edges over many further k-points): 11 s on 16 vCPUs (AMD EPYC).", "Together these used 12 vCPU-minutes.", "Of these, the runs added for a study of the band edges with spin–orbit coupling (methods run: r²SCAN, r²SCAN+SOC) used 8.1 vCPU-minutes.", "A calculation may also rest on runs that weren't added for it."]}}